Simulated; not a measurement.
{"formula": "Ce2Mn2C3", "space_group": "C2/m", "property": "magnetic ground state among collinear orders", "method": {"name": "r²SCAN", "program": "dft", "known_error": "On compounds of Ce, Yb and the actinides in our tests, it told rightly whether a magnet has a net moment or is an antiferromagnet in 29 of 41, and gave moments to 30 of 43 that have no magnetic order. Its competing phases and elements may have used any of our builds. Put on one zero, their energies agreed within 0.13 meV per atom in nine of ten, but about one magnetic run in fifty ended in another state."}, "notes": ["The moments are spins alone, and a site's is that within a sphere whose radius is about 0.4 of its atom's shortest bond.", "A label such as C2 counts that element's sites, in the structure's order.", "r²SCAN leaves the 4f electron of trivalent Ce at the Fermi level, which can make an insulator a metal. A partly filled 4f shell has several states in r²SCAN, and a calculation can end in one that is up to 0.1 eV per atom above the lowest.", "Plain r²SCAN's moments in the antiferromagnetic metals that we tested were about right where the measured ones are large, but 1 to 2 μB too high where those are about 2 μB or less. Plain r²SCAN also gives moments, small or large, to many metals that have no magnetic order.", "The moment on Ce is the spin alone, without the orbital moment, which opposes the spin and is usually larger."], "caution": "Some of these results are doubtful; see the notes after them.", "structure": {"cell": {"a": 10.324, "b": 3.397, "c": 5.687, "beta": 103.9}, "sites": [["Ce", "4i", 0.3986, 0, 0.6805], ["Mn", "4i", 0.1611, 0, 0.8967], ["C", "2a", 0, 0, 0], ["C", "4i", 0.2863, 0, 0.2258]], "relaxed_in": "r²SCAN", "starting_structure": "a calculated one from the Alexandria database"}, "values": {"magnetic_order": "antiferromagnetic", "kind_of_order_is_decided_in_this_method": true, "net_moment_μB_per_formula_unit": 0.0, "site_moments_μB": {"Ce": [0.42, -0.42], "Mn": [1.67, -1.67], "C2": [0.16, -0.16]}, "list_of_orders": [{"order": "the ground state's order (spins opposed in none of the Mn–Mn pairs at 2.57 Å, all at 3.78 Å and none at 4.92 Å)", "energy_meV_per_magnetic_atom": -123}, {"order": "spins opposed in all of the Mn–Mn pairs at 2.57 Å, all at 3.78 Å and none at 4.92 Å (0.2 μB on Ce)", "energy_meV_per_magnetic_atom": -103}, {"order": "spins opposed in all of the Mn–Mn pairs at 2.57 Å, all at 3.78 Å and all at 4.92 Å (0.2 μB on Ce)", "energy_meV_per_magnetic_atom": -98}, {"order": "spins opposed in none of the Mn–Mn pairs at 2.57 Å, all at 3.78 Å and all at 4.92 Å (0.2 μB on Ce)", "energy_meV_per_magnetic_atom": -94}, {"order": "parallel spins (0.1 μB on Ce)", "energy_meV_per_magnetic_atom": 0}]}, "ground_state": {"method": "r²SCAN", "program": "dft", "energy_above_hull_meV_per_atom": 19}, "notes_on_the_results": {"notes": ["By their coarse meshes of k-points, the list's energies can be several meV off.", "Spins are parallel out to 3.40 Å, and opposed in all of the Mn–Mn pairs at 3.78 Å and in none at 4.92 Å.", "This is the lowest state found from 28 collinear starts. The list's distances and energies, per Mn, are from rougher runs with fewer k-points, on one structure close to the final one. With the two compared states relaxed and with the full k-points, this state lies 109 meV per Mn below parallel spins. The list leaves out further states, from −36 up."]}}